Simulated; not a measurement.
{"formula": "NbSeCl3", "space_group": "P2/c", "property": "effective masses", "method": {"name": "r²SCAN+rVV10 without spin–orbit coupling or phonons, as the bare bands' conductivity masses, averaged over each edge's carriers at 300 K", "program": "The DFT code and BoltzTraP2 26.3.1"}, "notes": ["A carrier's mass is the harmonic mean over directions.", "The distance to the next band is the least at one k-point, among the states within 0.1 eV of the edge.", "Coordinates of k are in the reciprocal axes of the conventional cell."], "caution": "Some of these results are doubtful; see the notes after them.", "structure": {"cell": {"a": 6.255, "b": 6.715, "c": 11.932, "beta": 98.67}, "sites": [["Nb", "4g", 0.0732, 0.145, 0.1459], ["Se", "4g", 0.1719, 0.429, 0.3016], ["Cl", "4g", 0.1563, 0.1793, 0.5446], ["Cl", "4g", 0.2508, 0.0507, 0.8046], ["Cl", "4g", 0.3612, 0.2905, 0.0673]], "relaxed_in": "r²SCAN+rVV10", "starting_structure": "a measured one from the Crystallography Open Database"}, "values": {"electron_mass_mₑ": 2.0, "electron_masses_by_direction_mₑ": {"at 2° from the normal to the ab plane": 0.95, "at 2° from a": 3.4, "along b": 5.1}, "electron_density_of_states_mass_mₑ": 2.2, "effective_density_of_conduction_states_at_300_K_per_cm3": 7.9e+19, "conduction_bottom_at": "zone-boundary point k = (0.5, 0.5, 0)", "distance_to_the_next_conduction_band_eV": 0.27, "hole_mass_mₑ": 2.1, "hole_masses_by_direction_mₑ": {"along [10−1]": 1.6, "at 24° from the normal to the bc plane": 2.0, "along b": 3.8}, "hole_density_of_states_mass_mₑ": 2.0, "effective_density_of_valence_states_at_300_K_per_cm3": 7.3e+19, "valence_top_at": "zone-boundary point k = (0, 0.5, 0)", "distance_to_the_next_valence_band_eV": 0.12}, "ground_state": {"method": "r²SCAN+rVV10", "program": "dft", "energy_above_hull_meV_per_atom": 0, "magnetic_order": "none"}, "notes_on_the_results": {"notes": ["The gap of these bands, 1.02 eV, is well under HSE06's with spin–orbit coupling, 1.81, so their edges may be other states than the real ones, or have other shapes.", "The remaining notes are on the crystal's structure and ground state.", "At its size, the gap in r²SCAN+rVV10 is typically 20 to 40% too narrow, by our tests, and can be under half the real one."], "on_the_method": {"known_error": "These bands' gap is far from HSE06's, which our tests don't cover, and a light band's mass can then be off by a factor of two or more."}}, "run_times": {"this_property": ["r²SCAN+rVV10 single point with band energies, 6 runs (20 atoms, 24 k-points): from 11 s (bands at 26 k-points) to 38 s (bands at 320 k-points) on 16 vCPUs (AMD EPYC), summing to 2.6 min.", "BoltzTraP2, band interpolation and Boltzmann transport (20 atoms, 6 bands, 546 irreducible k-points): 21 s on 4 vCPUs (Intel Xeon).", "Together these used 44 vCPU-minutes."]}}